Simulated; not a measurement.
{"property": "capture of carriers at a defect's level", "host": "wurtzite AlN", "formula": "AlN", "space_group": "P6_3mc", "defect": "Si on a site of Al next to a vacancy of N", "symbol": "Si_Al–v_N", "level": "(+1/0)", "series": ["Capture at the levels of Si_Al–v_N in wurtzite AlN", "Capture at the (+1/0) level of Si_Al in wurtzite AlN, alone and with a neighbouring defect", "Capture at the (+1/0) level of v_N in wurtzite AlN, alone and with a neighbouring defect"], "method": "Every value is calculated by DFT, and not measured, in our plane-wave PAW DFT code. Each is under its method's name: the screened hybrid HSE06; DD-r²SCAN, which is r²SCAN with a share of 1/ε∞ = 0.236 of unscreened exact exchange; the middle-range hybrid HISS; or plain r²SCAN, whose gap is too narrow. The cell has 160 sites, on r²SCAN's lattice, with one mean-value k-point and smooth cutoffs centred on 480 eV (HSE06 and HISS) and 510 eV (DD-r²SCAN and r²SCAN). Each charge's start came from a search of many sites, shapes and spins in r²SCAN and HSE06, on an earlier build. HSE06 relaxed those starts. To find two states that a downhill path joins, one charge's structure is then given the other charge and relaxed. Each method relaxed both states at those spins, and followed each along the line through the minima, with closed shells kept unpolarised. Lower electronic states were searched for at both minima's structures, and not at the other points. The points take a looser SCF tolerance than the default, which moved a test's energy by under 0.2 meV. Where the carrier leaves its orbital on the defect, the difference of the two curves is extended as a straight line. Levels have Kumagai and Oba's correction (Phys. Rev. B 89, 195205), and count from that method's own band edges. The ions beyond the cell are added, as a second vibration that a point charge displaces, to the relaxation energies, Huang–Rhys factors, light, barriers and cross-sections. Cross-sections follow Alkauskas, Yan and Van de Walle (Phys. Rev. B 90, 075202), on each method's anharmonic curves. All take HSE06's electron–phonon coupling with the bands within 26 meV of the edge, uncorrected for the cell's charge, and a point charge's Sommerfeld factor at HSE06's harmonic mean mass. That analysis is by our own code. There is no spin–orbit coupling, dispersion term, vibrational entropy or narrowing of the gap by vibrations.", "lab_check": {"result": "This kind missed most of the marks that were set before it was compared with measurements. Only its levels passed. The figures are HSE06's, mostly for Si, Ge and GaN, and no gate oxide or silicon nitride was checked.", "levels": "Passed in HSE06 and DD-r²SCAN, and missed in the other two. 55 of 57 were found, and missed by 0.13 eV on average (10% of the gap), and by up to 0.67. DD-r²SCAN's missed by 0.13, HISS's by 0.18 and r²SCAN's by 0.28. Differences within a host missed by 0.14 eV, which is 90% of their mean size, though those over 0.2 eV had the right sign in 93% of pairs. The only three in oxides (Ga₂O₃ and ZnO) were all about 0.4 eV too shallow (34 to 71% of their depth). HSE06's gaps of GaN and AlN are 8% too narrow, and the other hybrids' 5 to 16% too wide. Oxides' gaps may be further off.", "relaxation_energies": "Missed. 20 were too large by 0.17 eV on average (53% of the measured mean), as an offset and not a factor, and the other hybrids' were larger still. In GaN about 0.07 eV of that comes from how the measured ones are defined. Changes within a host were good to 28%, and those over 0.1 eV had the right sign in 96% of pairs. Ten phonon energies were 37% too low, largely as they leave out the ions beyond the cell.", "light": "Missed. All 16 energies were too low, by 0.45 eV on average (17%; DD-r²SCAN's missed by 12% and HISS's by 11%) and by up to 1.3 in ZnO, though changes over 0.2 eV within a host all had the right sign. Ten widths in GaN were within 11% on average, but their order was unreliable.", "cross_sections": "Missed badly. 30 of 44 got a value. The 16 that release under three times their relaxation energy were off by a median factor of 10, and by up to 10⁵. The other 14 were off by a median factor of about 6,000, and by up to 10¹⁰ or more, nearly all too low, as were all 7 at attractive centres.", "barriers": "Missed. The cross-sections' own had a value for only 11, which missed by 0.02 eV on average, or as much as their size. Of the 16 classical barriers on the curves, 8 were under 0.1 eV, and the rest were 0.12 to 2.3 eV. So a high barrier or a small cross-section here doesn't show that the real capture is slow."}, "known_error": "A random sample, of 69 levels of 25 defects, was repeated in HSE06 in a cell about twice as large, at one k-point. In gaps over 2 eV the levels moved by 0.3% of the gap on average, the relaxation energies by 1.5% of their mean and the barriers by 5% of theirs. In narrower gaps those were 1.3%, 7% and 27%, the last mostly in a few cases. Cross-sections typically moved under twofold, but at worst by over 10⁵ (in Ge). By the later, fuller set of those repeats, about one in nine distances between the minima, and one in seven Huang–Rhys factors, moved by 10% or more. Searching 26 crossings in all coordinates changed their barriers by about 20% of their mean, and lowered 5 by over 0.1 eV. In a small cell, VASP's HSE06 repeated 172 sums of the two relaxation energies to 0.3% of their mean in the wider gaps, and to 0.5% in the narrower. In one more it ended in another electronic state, and was 55% higher. A barrier that rests on an extended curve is rough. Searching 61 defects again, with three times the random moves, found a lower state at 7 of their 183 stable charges (4%).", "definitions": "Q is the mass-weighted distance along the straight line from the higher charge's minimum (x = 0) to the lower's (x = 1). A charge's relaxation energy is its energy at the other's structure above its own minimum. Its phonon energy is from the cell's curvature along Q about that minimum, and its Huang–Rhys factor counts the phonons in its relaxation. A barrier on the curves is the least classical energy at which the two states meet, with the carrier at its band's edge. Tunnelling or a crossing off the line can make a real activation energy far lower, and a repulsive centre's field adds to it. Marcus's is (released − λ)²/4λ, for the mean relaxation energy λ, where the two are within twofold. A capture is inverted if it releases more than the final charge's relaxation energy. Light's energies are vertical ones, between the level and that band's edge. They're given where they lie in the gap and both charges keep the carrier on the defect, and don't show that it glows. A width is at half height, for a Gaussian. It takes one vibration along the line for all those in the cell, and so is narrower than they would give wherever soft and stiff ones both take part. A cross-section is for direct capture by many phonons alone, into one final structure, and is the coefficient over √(3kT/m), with the density-of-states mass. It leaves out capture through excited or hydrogen-like states, other vibrations, Auger capture and light, so a real one can be far larger. The carrier is taken to be in its band, though many oxides trap holes by themselves. A host's atom between the sites, with an empty site beside it, has sometimes just swung aside by about 1 Å, with its bonds whole. A small v is a vacancy.", "band_gap_eV": {"HSE06": 5.59, "DD-r²SCAN": 6.65, "HISS": 6.62, "r²SCAN": 4.91}, "level_above_valence_band_eV": {"HSE06": 3.69, "DD-r²SCAN": 4.36, "HISS": 4.31, "r²SCAN": 3.22}, "distance_between_the_minima_u½Å": {"HSE06": 1.57, "DD-r²SCAN": 1.42, "HISS": 1.4, "r²SCAN": 1.62}, "longest_move_of_an_atom_Å": {"HSE06": 0.14, "DD-r²SCAN": 0.12, "HISS": 0.12, "r²SCAN": 0.15}, "part_of_each_relaxation_energy_from_ions_beyond_the_cell_eV": 0.2, "states": [{"charge": 1, "net_spin_μB": 1, "structure_in_HSE06": "One Si lies on a 4-fold site of Al, with 3 N at 1.79 Å. A 4-fold site of N is empty, 1.98 Å from the Si.", "relaxation_energy_eV": {"HSE06": 0.8, "DD-r²SCAN": 0.83, "HISS": 0.85, "r²SCAN": 0.81}, "phonon_energy_meV": {"HSE06": 44, "DD-r²SCAN": 50, "HISS": 52, "r²SCAN": 43}, "Huang_Rhys_factor": {"HSE06": 16.0, "DD-r²SCAN": 14.0, "HISS": 14.0, "r²SCAN": 16.0}}, {"charge": 0, "net_spin_μB": 0, "structure_in_HSE06": "One Si lies on a 4-fold site of Al, with 3 N at 1.81 to 1.84 Å. A 4-fold site of N is empty, 1.92 Å from the Si.", "relaxation_energy_eV": {"HSE06": 0.76, "DD-r²SCAN": 0.8, "HISS": 0.82, "r²SCAN": 0.76}, "phonon_energy_meV": {"HSE06": 46, "DD-r²SCAN": 52, "HISS": 53, "r²SCAN": 45}, "Huang_Rhys_factor": {"HSE06": 14.0, "DD-r²SCAN": 13.0, "HISS": 13.0, "r²SCAN": 14.0}}], "electron_capture": {"reaction": "Si_Al–v_N(+1) + e⁻ → Si_Al–v_N(0)", "centre": "attractive", "energy_released_eV": {"HSE06": 1.9, "DD-r²SCAN": 2.28, "HISS": 2.3, "r²SCAN": 1.69}, "Marcus's_barrier_eV": {"HSE06": 0.4, "DD-r²SCAN": 0.66, "HISS": 0.65, "r²SCAN": 0.26}, "emitted_light_eV": {"HSE06": 1.14, "DD-r²SCAN": 1.48, "HISS": 1.48, "r²SCAN": 0.93}, "its_width_at_0_K_eV": {"HSE06": 0.49, "DD-r²SCAN": 0.53, "HISS": 0.54, "r²SCAN": 0.49}, "absorbed_light_that_frees_the_carrier_eV": {"HSE06": 2.7, "DD-r²SCAN": 3.11, "HISS": 3.15, "r²SCAN": 2.49}, "doubts_on_the_cross_section": "With the coupling at Si_Al–v_N(+1) instead, HSE06 gives 1.2e-20 cm². An attractive centre often captures much faster through its hydrogen-like states.", "direct_multiphonon_cross_section_at_300_K_cm²": {"HSE06": 6.3e-19, "DD-r²SCAN": 1.1e-20, "HISS": 1.4e-20, "r²SCAN": 7.6e-18}, "its_range_among_the_hybrids_in_decades": 1.8, "in_HSE06": {"coupling_eV_per_u½Å": 0.0089, "coupling_taken_at": "Si_Al–v_N(0)", "Sommerfeld_factor_at_300_K": 11.0, "coefficient_at_300_K_cm³_per_s": 1.3e-11, "cross_section_cm²": {"150 K": 5.7e-19, "450 K": 1.1e-18}, "its_activation_energy_near_300_K_eV": 0.02}}, "hole_capture": {"reaction": "Si_Al–v_N(0) + h⁺ → Si_Al–v_N(+1)", "centre": "neutral", "energy_released_eV": {"HSE06": 3.69, "DD-r²SCAN": 4.36, "HISS": 4.31, "r²SCAN": 3.22}, "barrier_on_the_curves_eV": {"HSE06": "over 2.5", "DD-r²SCAN": "over 2.5", "HISS": "over 2.5"}, "Marcus's_barrier_eV": {"HSE06": "over 2.5", "DD-r²SCAN": "over 2.5", "HISS": "over 2.5", "r²SCAN": 1.9}, "emitted_light_eV": {"HSE06": 2.89, "DD-r²SCAN": 3.53, "HISS": 3.47, "r²SCAN": 2.41}, "its_width_at_0_K_eV": {"HSE06": 0.53, "DD-r²SCAN": 0.55, "HISS": 0.56, "r²SCAN": 0.53}, "absorbed_light_that_frees_the_carrier_eV": {"HSE06": 4.45, "DD-r²SCAN": 5.17, "HISS": 5.14, "r²SCAN": 3.98}, "doubts_on_the_cross_section": "In HSE06 the capture releases over three times its relaxation energy, where one vibration gives far too little, and other routes usually take over.", "direct_multiphonon_cross_section_at_300_K_cm²": {"HSE06": "under 1e-24", "DD-r²SCAN": "under 1e-24", "HISS": "under 1e-24", "r²SCAN": "under 1e-24"}, "in_HSE06": {"coupling_eV_per_u½Å": 0.0012, "coupling_taken_at": "Si_Al–v_N(+1)", "Sommerfeld_factor_at_300_K": 1.0}}, "agreement_between_methods": {"the_level_lies": {"in the gap's upper half": "HSE06, DD-r²SCAN, HISS and r²SCAN"}, "the_lower_barrier_on_the_curves_is": {"the electron's": "HSE06, DD-r²SCAN, HISS and r²SCAN"}, "the_electron's_capture_is": {"inverted": "HSE06, DD-r²SCAN, HISS and r²SCAN"}, "the_hole's_capture_is": {"inverted": "HSE06, DD-r²SCAN, HISS and r²SCAN"}, "range_of_λ_among_the_hybrids_as_percent_of_its_mean": 6}, "atoms_in_HSE06": {"orbital_that_takes_the_carrier": "By Löwdin's projections at x = 0.5 and one k-point, which can make like atoms differ, it has 35% on Si1 (mostly p), 9% on Al3 (mostly p), 9% on Al2 (mostly p) and 7% on Al1 (mostly p), and 3% on the half of the atoms that is furthest from the defect.", "bonds_and_near_distances_that_change_most_Å_from_+1_to_0": ["Al1–Si1 3.151 → 2.940", "Al1–Al3 3.053 → 2.895", "Al1–Al2 3.058 → 2.900", "Al1–N6 1.885 → 1.939", "Al4–N1 1.933 → 1.879", "N3–Si1 1.788 → 1.841", "N2–Si1 1.787 → 1.840", "N4–Al2 1.884 → 1.925", "N5–Al3 1.884 → 1.924"], "shortest_distances_between_a_vacancy's_neighbours_Å": ["Al–Al 3.05 → 2.89 (3.11 in the perfect crystal)", "Al–Al 3.05 → 2.90 (3.11 in the perfect crystal)", "Al–Al 3.06 → 2.90 (3.11 in the perfect crystal)", "Al–Si 3.15 → 2.94 (3.07 in the perfect crystal)", "Al–Si 3.16 → 3.16 (3.07 in the perfect crystal)", "Al–Si 3.17 → 3.16 (3.07 in the perfect crystal)"], "columns": "atom | place at x = 0, in Å from the defect's middle | move to x = 1, in Å | moments at x = 0 and 1, in μB", "nearest_atoms": ["Si1 | 0.00 0.00 -0.99 | 0.08 -0.04 0.05 | 0.29 0.00", "N1 | 1.48 -0.85 -1.54 | 0.06 -0.03 -0.09 | 0.05 0.00", "N2 | 0.00 1.70 -1.53 | 0.01 -0.01 -0.01 | 0.04 0.00", "N3 | -1.48 -0.85 -1.53 | 0.02 0.00 -0.01 | 0.05 0.00", "Al1 | 1.53 -0.88 1.63 | -0.11 0.07 -0.05 | 0.09 0.00", "Al2 | -1.53 -0.88 1.63 | 0.05 0.06 0.06 | 0.09 0.00", "Al3 | 0.00 1.77 1.64 | -0.03 -0.07 0.06 | 0.09 0.00", "Al4 | 1.55 -0.89 -3.47 | 0.01 -0.01 -0.04 | 0.01 0.00", "N4 | -1.53 -2.65 0.98 | 0.01 0.03 0.02 | 0.00 0.00", "N5 | 1.53 2.65 0.99 | -0.03 -0.02 0.02 | 0.00 0.00", "N6 | 1.56 -0.90 3.51 | 0.00 0.00 -0.01 | 0.04 0.00"]}, "curves_in_HSE06": {"columns": "x | Q in u½Å | the cell's energy in eV above its own minimum, of Si_Al–v_N(+1) | of Si_Al–v_N(0). Brackets mark a point that the curve leaves out, as one charge's electrons are changing their state there or before it, and a dash one that wasn't obtained.", "points": ["-2.23 | -3.50 | 2.600 | (4.712)", "-1.63 | -2.56 | 1.399 | 3.261", "-1.05 | -1.65 | 0.591 | 2.091", "-0.49 | -0.77 | 0.133 | 1.178", "0.00 | 0.00 | 0.000 | 0.562", "0.25 | 0.39 | 0.036 | 0.325", "0.50 | 0.79 | 0.146 | 0.149", "0.75 | 1.18 | 0.334 | 0.038", "1.00 | 1.57 | 0.602 | 0.000", "1.48 | 2.33 | 1.359 | 0.151", "1.96 | 3.08 | 2.410 | 0.613", "2.43 | 3.82 | 3.778 | 1.411", "2.91 | 4.59 | 5.522 | 2.610"]}, "host_crystal": {"primitive_cell_Å": ["3.1071 0.0000 0.0000", "-1.5536 2.6908 0.0000", "0.0000 0.0000 4.9789"], "supercell_matrix": [[-4, 0, 0], [1, -2, 2], [2, 5, 0]], "nearest_image_Å": 12.4, "means_over_directions_in_r²SCAN": {"optical_permittivity": 4.24, "static_permittivity": 8.23, "mean_longitudinal_optical_phonon_meV": 113}, "masses_of_one_band_and_valley_in_HSE06": {"electron": {"density_of_states": 0.3, "harmonic_mean": 0.3}, "hole": {"density_of_states": 1.6, "harmonic_mean": 0.64}}}, "run_times": ["HSE06 relaxation and search for lower electronic states in our DFT code, 3 runs (159 atoms): 16 to 29 s each on one H100.", "HSE06 in our DFT code: both charges' relaxations, the points of both curves, and the searches for lower electronic states (159 atoms): 123 s on one H100.", "HSE06 relaxation of the perfect supercell, and band edges in the primitive cell, in our DFT code (160 atoms): 16 s on one H200.", "HSE06 electron–phonon couplings with the band edges in our DFT code (159 atoms): 75 s on one H100.", "DD-r²SCAN in our DFT code: both charges' relaxations, the points of both curves, and the searches for lower electronic states (159 atoms): 209 s on one H100.", "DD-r²SCAN relaxation of the perfect supercell, and band edges in the primitive cell, in our DFT code (160 atoms): 17 s on one H200.", "HISS in our DFT code: both charges' relaxations, the points of both curves, and the searches for lower electronic states (159 atoms): 276 s on one H100.", "HISS relaxation of the perfect supercell, and band edges in the primitive cell, in our DFT code (160 atoms): 34 s on one H200.", "r²SCAN in our DFT code: both charges' relaxations, the points of both curves, and the searches for lower electronic states (159 atoms): 611 s on 32 vCPUs (Intel Xeon 6975P-C).", "r²SCAN relaxation of the perfect supercell, and band edges in the primitive cell, in our DFT code (160 atoms): 12 s on one H200."]}